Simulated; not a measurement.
{"material": "amorphous Si₇₀K₃₀ oxide", "family": "silicate glasses and oxynitrides", "design": {"base": "Si", "second": "K", "second_percent": 30, "third": null, "third_percent": 0, "fourth": null, "fourth_percent": 0, "nitrogen": 0}, "nominal_atomic_percent": {"K": 11.76, "O": 60.78, "Si": 27.45}, "method": "One cell of this glass, which learned potentials quenched from the melt and DFT then relaxed. One cell's values scatter about the glass's. Springs kept the hot anions from pairing. So fast a quench leaves more disorder than a real glass has, and the composition may really crystallise or unmix. VASP then calculated the cells in r²SCAN+rVV10 at one k-point, without spin. A cell counts as relaxed if no force is over 0.15 eV/Å. A learned potential proposes how the ions follow a strain or a field, and directions in which it slides are pinned. That can leave one cell's modulus a fifth too high. The moduli are Voigt's averages, an upper bound. Neighbours are counted within 1.32 times the cation's usual distance to its three nearest anions, and their means are over the cations. The mean bond length averages each kind of bond's median. The formation energy is from the elements' crystals and molecules, whose runs had their own cutoff and k-meshes, with no correction. The electrons' responses are plain r²SCAN's. The spectrum is of independent electrons on a finer mesh, with the empty bands raised by HSE06's shift. Tauc's line is fitted where α is 30,000 to 200,000 per cm, and no gap is given where it ends well below the cells' lowest transitions. The index is at 633 nm, from ε∞ in a finite field, with that spectrum's dispersion.", "check_against_measurements": {"summary": "Against measurements on dense films and bulk glasses of oxides and oxynitrides, this method's mean error, and its root-mean-square error in a change, were: density 1% low and 5% (45 cases); Young's modulus 18% low and 21% (29 cases); index 1% high and 3% (34 cases); dielectric constant κ 3% low and 37% (76 cases); Tauc gap 13% low and 23% (31 cases, and 1 with no value). Over amorphous materials of all sorts, they were 1% high and 2% for 50 bond lengths, and 1% high and 13% for 53 coordination numbers. No formation energy or thermal conductivity was compared.", "properties": {"density": {"bar": "met", "least_change_taken_as_resolved": "12%"}, "Young's modulus": {"bar": "missed, with an error in a change of 21% (23% among films), against a bar of 11% and 64% for predicting no change", "least_change_taken_as_resolved": "26%"}, "refractive index": {"bar": "missed, with an error in a change of 4.1% among films, against a bar of 3.5% and 19% for predicting no change", "least_change_taken_as_resolved": "7%"}, "dielectric constant κ": {"bar": "missed, with an error in a change of 37% (45% among films), against a bar of 15% and 90% for predicting no change", "least_change_taken_as_resolved": "57%"}, "Tauc gap": {"bar": "missed, with an error in a change of 23%, against a bar of 9% and 39% for predicting no change", "least_change_taken_as_resolved": "26%"}, "mean bond length": {"bar": "missed, with an error in a change of 2.7% among films, against a bar of 2% and 22% for predicting no change", "least_change_taken_as_resolved": "4%"}, "mean coordination number": {"bar": "missed, with an error in a change of 13% (15% among films), against a bar of 10% and 69% for predicting no change", "least_change_taken_as_resolved": "17%"}}}, "atoms_in_the_cell": {"K": 12, "O": 62, "Si": 28}, "density_g_per_cm3": 2.229, "youngs_modulus_gpa": 41.991, "mean_coordination": 4.75, "mean_bond_length_angstrom": 2.145, "formation_energy_ev_per_atom": -2.853, "bulk_modulus_gpa": 26.487, "shear_modulus_gpa": 16.99, "failures": [], "structure_from_the_learned_potential": {"cubic_cell_side_angstrom": 11.931, "positions_angstrom": {"K": [[9.197, 2.833, 4.064], [8.3, 4.164, 0.432], [7.99, 0.933, 7.879], [3.321, 7.237, 11.409], [5.087, 10.619, 1.447], [1.888, 11.428, 11.819], [7.791, 7.476, 11.174], [11.359, 5.423, 5.6], [1.621, 9.161, 8.021], [9.373, 9.438, 1.673], [8.158, 4.693, 7.917], [6.522, 5.833, 2.898]], "O": [[1.19, 8.707, 5.17], [2.522, 0.878, 6.621], [5.125, 10.585, 4.408], [2.968, 3.184, 8.607], [10.481, 9.321, 8.435], [10.843, 9.924, 4.737], [4.922, 5.666, 5.603], [3.516, 3.511, 5.169], [7.069, 3.086, 2.473], [6.132, 3.361, 4.888], [2.406, 6.406, 5.313], [0.887, 10.013, 2.884], [4.515, 2.187, 3.137], [9.921, 3.145, 6.547], [10.416, 7.629, 3.654], [1.36, 2.642, 0.586], [7.876, 2.952, 9.756], [1.343, 5.253, 0.808], [3.387, 5.639, 7.742], [2.053, 1.619, 4.11], [5.779, 5.691, 0.147], [7.287, 11.14, 5.813], [6.037, 8.792, 5.838], [11.308, 1.618, 10.954], [2.784, 9.255, 1.114], [4.234, 11.733, 11.165], [5.941, 3.043, 11.583], [0.206, 8.496, 0.982], [1.069, 8.265, 10.355], [1.075, 11.313, 5.125], [10.489, 9.046, 11.056], [9.025, 7.019, 8.67], [6.602, 0.92, 3.981], [0.029, 1.601, 5.833], [7.444, 10.099, 0.092], [3.7, 8.526, 4.255], [3.616, 4.106, 0.252], [11.248, 6.542, 11.562], [8.181, 9.192, 7.322], [11.567, 11.184, 9.849], [2.503, 3.778, 2.683], [5.115, 0.635, 6.181], [3.922, 8.007, 6.677], [6.339, 10.97, 9.672], [11.064, 5.613, 2.212], [8.951, 10.949, 9.979], [0.451, 3.311, 7.669], [4.002, 11.701, 8.514], [10.187, 7.832, 6.324], [0.886, 3.674, 10.186], [11.051, 3.994, 0.186], [5.624, 1.503, 9.496], [10.76, 1.272, 8.257], [1.235, 1.284, 9.207], [4.716, 4.716, 9.863], [5.159, 3.773, 7.34], [8.413, 9.003, 4.712], [7.42, 0.792, 11.274], [9.138, 5.352, 4.006], [8.719, 6.802, 1.716], [1.734, 7.505, 2.9], [3.609, 10.39, 6.37]], "Si": [[7.457, 9.519, 5.936], [3.694, 6.466, 6.366], [0.156, 2.955, 11.447], [6.773, 2.119, 10.503], [10.314, 10.102, 9.838], [1.509, 8.82, 1.898], [6.111, 2.417, 3.487], [7.505, 11.13, 10.838], [1.439, 2.884, 8.882], [4.987, 0.01, 9.814], [3.833, 11.888, 6.942], [2.27, 3.935, 1.086], [3.146, 2.765, 3.767], [5.992, 11.783, 5.029], [2.279, 7.75, 4.39], [11.644, 5.444, 0.738], [0.502, 10.0, 4.442], [4.489, 9.273, 5.509], [11.169, 2.366, 7.055], [4.955, 4.03, 5.742], [9.431, 8.221, 7.775], [11.633, 0.829, 9.552], [9.965, 8.548, 4.879], [5.085, 4.417, 11.478], [9.688, 6.309, 2.875], [1.427, 0.906, 5.428], [11.82, 8.078, 11.358], [4.088, 4.326, 8.45]]}}, "structure_relaxed_by_dft": {"cubic_cell_side_angstrom": 11.875, "positions_angstrom": {"K": [[9.243, 2.87, 3.995], [8.263, 4.201, 0.454], [7.96, 0.961, 7.846], [3.386, 7.275, 11.161], [5.072, 10.57, 1.476], [1.902, 11.423, 11.778], [7.817, 7.394, 11.118], [11.275, 5.42, 5.705], [1.512, 9.15, 7.922], [9.363, 9.391, 1.638], [8.106, 4.657, 7.861], [6.464, 5.851, 2.917]], "O": [[1.151, 8.644, 5.091], [2.457, 0.89, 6.602], [5.073, 10.564, 4.395], [2.972, 3.169, 8.62], [10.429, 9.301, 8.357], [10.794, 9.942, 4.674], [4.929, 5.678, 5.609], [3.517, 3.533, 5.175], [7.07, 3.088, 2.459], [6.131, 3.377, 4.874], [2.399, 6.36, 5.288], [0.856, 9.907, 2.772], [4.502, 2.209, 3.139], [9.85, 3.103, 6.539], [10.381, 7.647, 3.594], [1.388, 2.626, 0.598], [7.888, 2.974, 9.779], [1.295, 5.236, 0.789], [3.378, 5.609, 7.729], [2.006, 1.701, 4.104], [5.786, 5.692, 0.182], [7.217, 11.09, 5.84], [5.982, 8.737, 5.79], [11.278, 1.534, 10.963], [2.786, 9.174, 1.027], [4.248, 11.735, 11.155], [5.916, 3.029, 11.573], [0.228, 8.333, 0.898], [0.999, 8.058, 10.184], [1.155, 11.258, 4.964], [10.414, 8.937, 10.973], [9.068, 6.94, 8.605], [6.585, 0.931, 3.987], [11.828, 1.491, 5.795], [7.385, 10.009, 0.079], [3.667, 8.496, 4.227], [3.598, 4.136, 0.247], [11.079, 6.422, 11.487], [8.113, 9.095, 7.294], [11.541, 11.079, 9.829], [2.512, 3.836, 2.683], [5.06, 0.68, 6.163], [3.862, 7.998, 6.666], [6.303, 10.934, 9.608], [10.97, 5.551, 2.233], [8.915, 10.897, 9.938], [0.485, 3.228, 7.587], [3.961, 11.704, 8.502], [10.162, 7.834, 6.257], [0.822, 3.625, 10.126], [10.975, 3.9, 0.244], [5.635, 1.535, 9.453], [10.715, 1.235, 8.254], [1.253, 1.242, 9.196], [4.744, 4.715, 9.836], [5.171, 3.757, 7.332], [8.363, 8.999, 4.676], [7.391, 0.776, 11.243], [9.076, 5.401, 4.079], [8.655, 6.773, 1.729], [1.755, 7.418, 2.84], [3.57, 10.368, 6.358]], "Si": [[7.398, 9.464, 5.913], [3.672, 6.45, 6.356], [0.155, 2.902, 11.423], [6.77, 2.127, 10.494], [10.264, 10.03, 9.786], [1.515, 8.708, 1.812], [6.107, 2.428, 3.48], [7.463, 11.062, 10.787], [1.439, 2.84, 8.841], [4.969, 0.054, 9.781], [3.781, 11.868, 6.929], [2.26, 3.955, 1.086], [3.137, 2.809, 3.767], [5.946, 11.753, 5.032], [2.262, 7.687, 4.34], [11.536, 5.378, 0.752], [0.508, 9.95, 4.341], [4.438, 9.247, 5.488], [11.101, 2.306, 7.024], [4.962, 4.041, 5.74], [9.407, 8.168, 7.711], [11.597, 0.782, 9.539], [9.923, 8.56, 4.822], [5.084, 4.419, 11.455], [9.627, 6.301, 2.897], [1.397, 0.901, 5.377], [11.723, 7.924, 11.233], [4.094, 4.306, 8.439]]}}, "run_times": ["melt and quench on the learned potential PET-MAD-S 1.6 (with VASP's single points, to correct its pressure), 6 runs (102 atoms): 4,562 to 8,726 s each on 4 vCPUs (AMD EPYC).", "r²SCAN+rVV10 relaxation in VASP, 6 runs (102 atoms): 651 to 1,297 s each on 16 vCPUs (AMD EPYC, Intel Xeon).", "r²SCAN response to a field in VASP, 4 runs (102 atoms): 1,361 to 2,521 s each on 16 vCPUs (AMD EPYC).", "r²SCAN+rVV10 force constants in VASP, 4 runs (102 atoms): 808 to 869 s each on 16 vCPUs (AMD EPYC).", "r²SCAN+rVV10 elastic constants in VASP, 6 runs (102 atoms): 963 to 1,626 s each on 16 vCPUs (AMD EPYC, Intel Xeon).", "HSE06 levels in VASP, 4 runs (102 atoms): 131 to 212 s each on 16 vCPUs (AMD EPYC, Intel Xeon).", "r²SCAN optical spectrum in VASP, 4 runs (102 atoms): 603 to 1,096 s each on 16 vCPUs (AMD EPYC)."]}